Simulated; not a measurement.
{"formula": "La2BrCl5", "space_group": "Pm", "property": "band gap", "method": {"name": "HSE06, without phonons or spin–orbit coupling, but for the values that name the coupling", "program": "dft"}, "notes": ["The change that spin–orbit coupling makes to the gap is from HSE06 made self-consistent with it."], "structure": {"cell": {"a": 7.415, "b": 4.389, "c": 7.565, "beta": 118.48}, "sites": [["La", "1a", 0, 0, 0], ["La", "1b", 0.3357, 0.5, 0.6666], ["Br", "1a", 0.3943, 0, 0.4123], ["Cl", "1a", 0.0578, 0, 0.6336], ["Cl", "1a", 0.5786, 0, 0.9424], ["Cl", "1b", 0.2752, 0.5, 0.0204], ["Cl", "1b", 0.7634, 0.5, 0.7332], ["Cl", "1b", 0.9733, 0.5, 0.2505]], "relaxed_in": "r²SCAN+rVV10", "starting_structure": "a calculated one from the Open Quantum Materials Database"}, "values": {"band_gap_eV": 5.42, "gap_type": "direct", "valence_top_at": "Γ", "conduction_bottom_at": "Γ", "least_direct_gap_eV": 5.42, "band_gap_with_spin_orbit_eV": 5.34, "least_direct_gap_with_spin_orbit_eV": 5.34}, "ground_state": {"method": "r²SCAN+rVV10", "program": "dft", "energy_above_hull_meV_per_atom": 4, "band_gap_eV": 4.18, "magnetic_order": "none"}, "notes_on_the_results": {"on_the_method": {"known_error": "In our tests on ten ionic halides to which it gave 4 to 6 eV, HSE06 was 1.1 to 2.6 eV narrower than the measured band gap."}}, "run_times": {"this_property": ["HSE06 single point with band energies (8 atoms, 30 k-points, bands at 7 k-points): 18 s on 16 vCPUs (Intel Xeon).", "r²SCAN+SOC single point with band energies (8 atoms, 32 k-points, with a search for the band edges over many further k-points): 7 s on 16 vCPUs (AMD EPYC).", "HSE06+SOC single point with band energies (8 atoms, 30 k-points, bands at 1 k-point): 59 s on 16 vCPUs (Intel Xeon).", "r²SCAN single point, 2 runs (8 atoms): 9 s (48 k-points) and 20 s (180 k-points) on 4 vCPUs (Intel Xeon).", "r²SCAN single point with band energies, 2 runs (8 atoms, 48 k-points): 8 s (bands at 23 k-points) and 34 s (bands at 100 k-points) on 4 vCPUs (Intel Xeon).", "Together these used 27 vCPU-minutes."]}}